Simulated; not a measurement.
{"formula": "Ti2Si", "space_group": "Pnma", "property": "altermagnetism and spin splitting", "method": {"name": "r²SCAN", "program": "The DFT code and BoltzTraP2 26.3.1", "known_error": "Its classing of a given order agreed with a second analysis for all 137 antiferromagnets in our tests, and r²SCAN overstated the largest splitting by 40% in the one metal that we set against photoemission (Yang et al., arXiv:2405.12575)."}, "caution": "The crystal's structure or ground state is in some doubt; see the notes after the results.", "structure": {"cell": {"a": 5.326, "b": 4.223, "c": 8.122}, "sites": [["Ti", "4c", 0.0982, 0.25, 0.1901], ["Ti", "4c", 0.1569, 0.25, 0.5331], ["Si", "4c", 0.1913, 0.25, 0.8575]], "relaxed_in": "r²SCAN", "starting_structure": "a calculated one from the Open Quantum Materials Database"}, "values": {"is_altermagnet": true, "largest_spin_moment_within_a_sphere_μB": 0.39, "wave_type": "d", "mean_splitting_in_the_top_1_eV_of_filled_states_eV": 0.036, "mean_splitting_in_the_bottom_1_eV_of_empty_states_eV": 0.045, "largest_splitting_in_those_filled_states_eV": 0.318, "largest_spin_polarisation_of_a_current_percent": null, "is_clearly_below_other_sorts_of_order": false, "best_other_order_less_best_altermagnet_meV_per_magnetic_atom": -0.4}, "ground_state": {"method": "r²SCAN", "program": "dft", "energy_above_hull_meV_per_atom": 74, "magnetic_order": "antiferromagnetic", "kind_of_order_is_decided_in_this_method": false}, "notes_on_the_results": {"notes": ["In the calculated order, spins are parallel out to 4.25 Å, and opposed in all of the Ti2–Ti2 pairs at 4.42 Å and in all at 4.68 Å. That leaves out the Ti atoms with smaller moments. An element's sites are numbered as they come in the structure. The real crystal's pattern can be another.", "It is an altermagnet, of d-wave type. No translation or inversion takes one spin's atoms to the other's, but a twofold screw rotation does. So the two spins' bands are split, with a sign that changes across two surfaces through Γ. Of the orders that were searched, the best that isn't an altermagnet lies within 4 meV per magnetic atom of it, which is too close to rank. An order that alternates from cell to cell is no altermagnet. For each of the 7 distinct ways to double the cell, the one that is most like this order was also run, with no atom moved from this order's own relaxed structure. The lowest of those, which alternates across the (001) planes, lies within 4 meV per magnetic atom of it, which is too close to rank. The energy that is given for the best other order counts the lowest of the doubled cells too.", "The splittings leave out spin–orbit coupling, and are between each band and the same band of the other spin at its k-point. A mean splitting is over a mesh of 1,009 k-points that is skewed to keep off the planes where symmetry allows no splitting. The largest splitting found in the top 1 eV of the filled states is 0.32 eV, between −0.15 and +0.16 eV from the Fermi level, at a point near k = (0.33, 0, 0.17). Bands are paired in order of energy, which understates a splitting where they cross. By BoltzTraP2, at 300 K and with one relaxation time for both spins, a current is polarised by 1% at most, which is less than the k-mesh resolves. Here k is in the reciprocal axes of the conventional cell.", "The remaining notes are on the crystal's structure and ground state.", "The crystal lies 74 meV per atom above another structure of this formula, one built by analogy with a form of Hf₂Si, in space group I4/mcm.", "The magnetic order is undecided, since the lowest states are too close to rank with confidence. DFT often gives a metal weak moments that the real one lacks, so this one's may not be real."]}, "run_times": {"this_property": ["r²SCAN single point with band energies (12 atoms, 500 k-points, bands at 504 k-points, spin-polarised): 36 s on 16 vCPUs (AMD EPYC).", "BoltzTraP2, band interpolation and Boltzmann transport for one spin (12 atoms, 8 bands, 330 irreducible k-points): 3 s on 16 vCPUs (AMD EPYC).", "r²SCAN single point, 11 runs (spin-polarised): from 19 s (12 atoms, 256 k-points) to 60 s (24 atoms, 128 k-points) on 16 vCPUs (AMD EPYC), summing to 6.8 min.", "Together these used 2.0 vCPU-hours."]}}